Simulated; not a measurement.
{"formula": "MoCo2Ge3", "space_group": "Pmc2_1", "property": "band gap", "method": {"name": "HSE06, without phonons or spin–orbit coupling", "program": "dft", "known_error": "In our tests HSE06 closed several narrow gaps, of up to 0.3 eV, and an optical one of 0.75 eV. A zero can also be false where the real crystal has a lower symmetry."}, "notes": ["The remaining notes are on the crystal's structure and ground state.", "r²SCAN puts the magnetic metals Cr, Fe and Co too low in energy beside many of their compounds, so one that has been made can seem unstable, most of all where that element is among its competing phases.", "r²SCAN can give a metal moments that are too large, or that the real one lacks, and can choose the wrong order."], "caution": "The crystal's structure or ground state is in some doubt; see the notes after the results.", "structure": {"cell": {"a": 3.374, "b": 9.186, "c": 5.494}, "sites": [["Mo", "2a", 0, 0.1043, 0], ["Co", "2a", 0, 0.2226, 0.4877], ["Co", "2b", 0.5, 0.4656, 0.5052], ["Ge", "2a", 0, 0.387, 0.8112], ["Ge", "2b", 0.5, 0.0772, 0.6595], ["Ge", "2b", 0.5, 0.2905, 0.189]], "relaxed_in": "r²SCAN", "starting_structure": "a calculated one from the Alexandria database"}, "values": {"band_gap_eV": 0.0}, "ground_state": {"method": "r²SCAN", "program": "dft", "energy_above_hull_meV_per_atom": 89, "band_gap_eV": 0.0, "magnetic_order": "antiferromagnetic", "kind_of_order_is_decided_in_this_method": false}, "notes_on_the_results": {"notes": ["The remaining notes are on the crystal's structure and ground state.", "The magnetic order is undecided, since the lowest states are too close to rank with confidence.", "Against the structure on which the magnetic orders were first compared, the lowest one's relaxation strains the crystal by up to 2.6% and shifts atoms by up to 0.07 Å."]}, "run_times": {"this_property": ["HSE06 single point with band energies (24 atoms, 72 k-points, bands at 9 k-points, spin-polarised): 6.4 min on 32 vCPUs (Intel Xeon).", "HSE06 single point (24 atoms, 72 k-points, spin-polarised): 3.8 min on 32 vCPUs (Intel Xeon).", "Together these used 5.4 vCPU-hours."]}}